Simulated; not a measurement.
{"formula": "CsZnFe2Cl8", "space_group": "C2/m", "property": "Mössbauer parameters", "of": {"nucleus": "57Fe"}, "method": {"name": "r²SCAN+rVV10", "program": "dft", "known_error": ""}, "notes": ["The parameters are for atoms at rest. Velocities are for the γ ray of 14.41 keV. They are calculated without the U, on the structure and in the magnetic order that r²SCAN+U+rVV10 gave. The splitting has the sign of eQVzz, for the excited level's tabulated quadrupole moment Q of +160 mb (Stone, IAEA, INDC(NDS)-0833, 2021).", "The isomer shift is against α-iron, at room temperature, from the density at the nucleus by a straight line that is fitted to the measured shifts of 37 sites. It puts iron(III) oxides about 0.1 mm/s too high, and high-spin iron(II) salts as much too low. A negative field opposes the moment. The field isn't given as a value for a crystal with a gap, or with O, S, F, Cl or Br, since in high-spin iron(III) salts the functional gives only about 55% of the measured one, and in high-spin iron(II) salts the orbital and dipolar parts, which are left out, can cancel most of it.", "The gradients are those of the magnetic state, whose order, uneven filling of the orbitals or slight distortion can give a site a gradient or an asymmetry that the structure's symmetry forbids.", "The remaining notes are on the crystal's structure and ground state.", "r²SCAN+U+rVV10 can choose the wrong magnetic order, or give one to a crystal that really has none."], "caution": "The crystal's structure or ground state is in some doubt; see the notes after the results.", "structure": {"cell": {"a": 10.184, "b": 6.981, "c": 9.43, "beta": 101.82}, "sites": [["Cs", "2a", 0, 0, 0], ["Zn", "2c", 0, 0, 0.5], ["Fe", "4i", 0.3971, 0, 0.6995], ["Cl", "4i", 0.2356, 0, 0.494], ["Cl", "4i", 0.3267, 0, 0.9073], ["Cl", "8j", 0.0384, 0.2473, 0.6924]], "relaxed_in": "r²SCAN+U+rVV10 (U = 2.5 eV on Fe)", "starting_structure": "a calculated one from the Alexandria database"}, "values": {"sites": {"Fe": {"isomer_shift_mm_per_s": 0.56, "quadrupole_splitting_mm_per_s": 1.53, "Vzz_1e21_V_per_m2": 8.93, "asymmetry": 0.41, "Vzz_axis": "at 52° to its shortest bond (to Cl)", "contact_hyperfine_field_T": null, "spin_moment_in_atomic_sphere_μB": 3.63}}}, "ground_state": {"method": "r²SCAN+U+rVV10", "program": "dft", "energy_above_hull_meV_per_atom": 101, "magnetic_order": "ferromagnetic", "kind_of_order_is_decided_in_this_method": false}, "notes_on_the_results": {"notes": ["At Fe the calculation gives a contact hyperfine field of −17.2 T.", "By Löwdin's projections, Fe's d orbitals hold 6.17 electrons, and dxy + dx²−y² − (dxz + dyz)/2 − dz² is +0.41, with z along the axis of Vzz. These counts move charge from anions to cations, so they compare only between sites with like neighbours, and to about 0.03 electron. A positive imbalance makes Vzz more positive, but uneven p orbitals, which aren't counted, often outweigh it.", "The remaining notes are on the crystal's structure and ground state.", "The magnetic order is undecided, since the lowest states are too close to rank with confidence.", "The electrons with a U may settle in several states, and this is the lowest that a search found in this cell.", "The ground state's Fermi level lies about 0.1 eV above a gap of about 1.2 eV, with 1 electron between them for every 12 atoms, and about 0.1 eV below a gap of about 1.4 eV, with 1 hole between them for every 12 atoms.", "The crystal comes out as a metal with its U, which suits insulators: a U favours moments, and an order of charges or orbitals that would open a gap can be missed."]}, "run_times": {"this_property": ["r²SCAN+rVV10 single point (12 atoms, 30 k-points, spin-polarised): 99 s on 4 vCPUs (Intel Xeon).", "r²SCAN+rVV10 single point, 2 runs (12 atoms, 288 k-points, spin-polarised): 80 to 84 s each on 16 vCPUs (Intel Xeon).", "r²SCAN+rVV10 single point with electric field gradients, 2 runs (12 atoms, spin-polarised): 90 s (288 k-points) and 2.3 min (720 k-points) on 16 vCPUs (Intel Xeon).", "Together these used 1.8 vCPU-hours."]}}